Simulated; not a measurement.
{"formula": "PtAgAu4", "space_group": "Cmc2_1", "property": "optical response and colour of a metal", "method": {"name": "r²SCAN", "program": "dft", "known_error": "In our tests on 21 metals, its reflectance near 633 nm missed the measured one by 4 percentage points in the median, but by 19 to 28 in copper, TiN and AuAl₂, and in an earlier test by 38 in VN."}, "notes": ["The spectrum is that of independent particles, without local fields or spin–orbit coupling. The free electrons' damping isn't calculated, but taken as 0.1 eV. The transitions between bands are smeared by 0.1 eV, and their lifetimes, which would smooth peaks and dips, are left out.", "A reflectance is a flat surface's at normal incidence, and the colour is that of its mirror reflection in daylight. They and ε are means over polarisations. The film is free-standing and has that mean ε, and the sunlight is AM1.5G. The sphere is far smaller than the wavelength, and a value for a range is a mean over photon energy.", "r²SCAN puts the filled d bands of Au too high, so any transitions from them begin too low, in a true metal by some tenths of an eV.", "The lowest plasmon is taken as the first energy at which ε₁ rises through zero with an ε₂ under 2, or under 5 if that zero is sharp. The strongest peak of energy loss can lie far higher. Over 8 eV ε₁ often grazes zero, so the plasmon can be many eV wide, and another zero could have counted. Its energy hasn't been tested against measurement."], "values": {"unscreened_plasma_energy_of_free_electrons_eV": 6.59, "least_unscreened_plasma_energy_over_polarisations_eV": 6.12, "polarisation_of_plasmon_and_onset": "along a", "lowest_plasmon_eV": 22.45, "interband_onset_eV": null, "reflectance_percent": {"450 nm": 55, "550 nm": 61, "633 nm": 65, "650 nm": 67}, "permittivity_at_633_nm": {"ε1": -9.9, "ε2": 14}, "interband_ε2": {"0.5 eV": 72, "0.75 eV": 26, "1 eV": 18, "1.25 eV": 21, "1.5 eV": 17, "2 eV": 13, "3 eV": 8.5, "5 eV": 5.0}, "plasmonic_quality_−ε1/ε2_at_633_nm": 0.73, "colour_CIELAB": {"L*": 82, "a*": 1, "b*": 6, "C*": 6}, "sunlight_absorbed_by_an_opaque_piece_percent": 30, "daylight_through_a_10_nm_film_percent": 32, "width_of_hyperbolic_range_eV": 0.0, "absorption_of_a_small_sphere_in_water_um2_per_um3": {"400 to 700 nm": 23, "700 to 1350 nm": 4.3}, "mean_interband_ε2_from_800_to_2500_nm": 25}, "structure": {"cell": {"a": 2.866, "b": 14.916, "c": 9.579}, "sites": [["Pt", "4a", 0, 0.1649, 0], ["Ag", "4a", 0, 0.2783, 0.2517], ["Au", "4a", 0, 0.0573, 0.7504], ["Au", "4a", 0, 0.171, 0.4992], ["Au", "4a", 0, 0.3874, 0.745], ["Au", "4a", 0, 0.4988, 0.9988]], "relaxed_in": "r²SCAN", "starting_structure": "a calculated one from the Alexandria database"}, "ground_state": {"method": "r²SCAN", "program": "dft", "energy_above_hull_meV_per_atom": 25, "magnetic_order": "none"}, "notes_on_the_results": {"notes": ["The free electrons' plasma energy is 6.59 eV (7.4 along a, 6.2 along b and 6.1 along c). The plasmon is given for light polarised along a, where the crystal conducts best. That polarisation's ε₁ first rises through zero at 5.37 eV, but with an ε₂ of 4.8 that is too damped to count as a plasmon. With such a loss a zero counts only if its width is under a fifth of its energy, and this one's width is more than that energy. The lowest zero that is sharp, or has little loss, is the plasmon at 22.45 eV.", "For light polarised along a, the ε₂ of the transitions between bands is already over 1 at 0.3 eV, the lowest energy that is looked at, so no onset is given. A clear window, in which it stays under 1 just above the plasmon, is looked for only where the plasmon lies under 5 eV.", "At 633 nm, depending on the polarisation, it reflects 67% along a, 66% along b and 64% along c, a contrast of 3 points.", "The absorption of a small sphere of it in water has no strong, clear peak between 0.5 and 5 eV, but rises to 78 μm² per μm³ by 5 eV. The sphere's plasmon needs ε₁ near −3.5 and a small ε₂.", "From 5.29 eV to 5.55 eV, ε₁ is negative for one polarisation and positive for another. But to count as hyperbolic it has to be larger in size than ε₂ in both, and no such range is 0.05 eV wide. Within that stretch it comes nearest at 5.39 eV, where ε is 0.02 + 4.8i along a, 0.14 + 4.5i along b and −0.13 + 4.5i along c."]}, "run_times": {"this_property": ["r²SCAN single point with independent-particle optics (12 atoms, 270 k-points, 189 bands, k·p interpolation between the k-points): 6.0 min on 4 vCPUs (Intel Xeon)."]}}